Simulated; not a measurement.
{"material": "amorphous Ti₀.₉Ba₀.₁O₁.₆₃N₀.₁₈ on 4H-SiC", "family": "amorphous insulators on GaN and silicon carbide", "design": {"channel": "4H-SiC", "host": "Ti", "guest": "Ba", "share": 0.1, "nitrogen": 0.1}, "what": "band alignment of amorphous Ti₀.₉Ba₀.₁O₁.₆₃N₀.₁₈ on 4H-SiC(0001)", "method": "The line-up is the mean of 10 stacks in r²SCAN, and the insulator's edges are the median of 6 vibrating cells in dielectric-dependent PBE0. All were quenched with the learned potential PET-MAD. The channel's edges are HSE06's, with spin–orbit coupling. The code is our DFT code, but for the channel's lattice and spin–orbit shift and the permittivity, which are VASP's. The interfaces are abrupt, with no interlayer. A stack has a gap if r²SCAN gives it over 0.3 eV at its one k-point. The others are averaged in, and the barriers are unsound if they are the majority. The optical permittivity is from r²SCAN in VASP.", "check_against_measurements": {"summary": "Barriers for holes were compared with 18 photoemission values from three groups, mostly of simple oxides on GaN. A change of insulator within one group's values was 0.63 eV off, against 1.03 eV for predicting no change, but among the metal oxides alone it was hardly better than predicting no change. Barriers for electrons failed the same check (1.6 eV off, no better than no change), and oxynitrides, the interface's own dipole and the other properties are unchecked.", "properties": {"barrier for holes": {"bar": "missed, with an error in a change of 0.63 eV, where 0.5 was allowed and predicting no change gives 1.03", "least_change_taken_as_resolved": "0.65 eV"}}, "failed": {"barrier for electrons": "an error in a change of 1.63 eV, against a bar of 0.50 and 1.60 for predicting no change"}}, "known_limit": "Against 12 measured cases on GaN and SiC, ten of this method's conduction edges were within about 0.8 eV, as often high as low. MgO's was about 3 eV too low, and that of an oxide of Al and Ti 1.5 eV too high. So a change in the barrier for electrons between insulators was no better than predicting none.", "caveats": ["By our own rule, a cell is partly crystallised if its cations' strongest Bragg peak is over half a perfect crystal's. Glassy ones have 0.15 to 0.4 of it, and some lie between.", "The hybrid's gaps of these glasses can miss those of real films by about 2 eV either way. Silica's is 9.9 eV against a measured 8.9 (Afanas'ev and Stesmans, 2000), and MgO's barriers on GaN are 2.3 eV for holes and 0.1 for electrons, against a measured 1.2 and 2.8 (Supardan and colleagues, 2019)."], "percent_of_stacks_with_a_gap": 100.0, "channel_gap_ev": 3.137, "values": {"electron_barrier_ev": -0.527, "hole_barrier_ev": 1.524, "insulator_gap_ev": 4.134}, "standard_errors_of_sampling": {"electron_barrier_ev": 0.072, "hole_barrier_ev": 0.075, "insulator_gap_ev": 0.065}, "partly_crystallised_but_counted_with_the_rest": {"stacks": "0 of 10", "cells_of_the_glass": "0 of 6"}, "definitions": "The barrier for holes is the channel's valence edge less the insulator's, and that for electrons is the insulator's conduction edge less the channel's. By our own rule, the glass's valence edge passes over one filled level for every 20 anions, which in oxides usually puts it 0.2 to 0.7 eV under the highest, and with nitrogen can put it further. Its conduction edge passes over up to as many empty levels that are spread over fewer than ten atoms.", "run_times": ["r²SCAN and HSE06 on the channel's crystal in our DFT code (8 atoms): 8 s on 16 vCPUs (Intel Xeon).", "melt, quench and vibrations of the glass with PET-MAD, 6 runs (104 atoms): 1,143 to 1,700 s each on 4 vCPUs (Intel Xeon).", "r²SCAN relaxation of the glass in our DFT code, 6 runs (104 atoms): 230 to 716 s each on 16 vCPUs (AMD EPYC, Intel Xeon).", "levels of the glass in our DFT code, once with HSE06 and twice with dielectric-dependent PBE0, 6 runs (104 atoms): 308 to 1,973 s each on 16 vCPUs (AMD EPYC, Intel Xeon).", "melt and quench of the insulator on the channel with PET-MAD, 10 runs (280 atoms): 973 to 1,430 s each on 16 vCPUs (AMD EPYC, Intel Xeon).", "r²SCAN relaxation of the stack in our DFT code, 10 runs (376 atoms): 237 to 542 s each on 16 vCPUs (AMD EPYC, Intel Xeon)."]}